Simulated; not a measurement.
{"material": "amorphous Si₅₆H₃₅O₉ at 1.844 g/cm³", "family": "covalent amorphous films", "design": {"base": "Si", "second": "H", "second_percent": 35, "third": "O", "third_percent": 9, "fourth": null, "fourth_percent": 0, "packing": 85}, "nominal_atomic_percent": {"H": 35.0, "O": 9.0, "Si": 56.0}, "method": "One cell of this glass, which learned potentials quenched from the melt and DFT then relaxed. One cell's values scatter about the glass's. Springs hindered gas molecules from forming while it was hot, and O from bonding to C or H. The density is an input. So fast a quench leaves far more dangling bonds than a real film has, and the composition may really crystallise or unmix. VASP then calculated the cells in r²SCAN+rVV10 at one k-point, without spin. A cell counts as relaxed if no force is over 0.15 eV/Å. A learned potential proposes how the ions follow a strain or a field, and directions in which it slides are pinned. That can leave one cell's modulus a fifth too high. The moduli are Voigt's averages, an upper bound. Neighbours are counted within 0.4 Å of the sum of their covalent radii but not across four-membered rings, and their means are over the atoms other than hydrogen. The mean bond length averages each kind of bond's median, and leaves out bonds to hydrogen. The formation energy is from the elements' crystals and molecules, whose runs had their own cutoff and k-meshes, with no correction. The electrons' responses are plain r²SCAN's. The spectrum is of independent electrons on a finer mesh, with the empty bands raised by HSE06's shift. The index is at 633 nm, from ε∞ in a finite field, with that spectrum's dispersion. A defect's absorption can pull a cell's index below √ε∞.", "check_against_measurements": {"summary": "Against measurements on deposited films, at their measured densities, this method's mean error, and its root-mean-square error in a change, were: Young's modulus 15% high and 31% (9 cases, and 4 with no value); index 31% high and 76% (10 cases, and 7 with no value); dielectric constant κ 4% low and 23% (13 cases, and 1 with no value). Over amorphous materials of all sorts, they were 1% high and 2% for 50 bond lengths, and 1% high and 13% for 53 coordination numbers. The index did no better than predicting no change. No formation energy or thermal conductivity was compared.", "properties": {"Young's modulus": {"bar": "missed, with an error in a change of 31%, against a bar of 22% and 143% for predicting no change", "least_change_taken_as_resolved": "37%"}, "dielectric constant κ": {"bar": "missed, with an error in a change of 23%, against a bar of 15% and 40% for predicting no change", "least_change_taken_as_resolved": "27%"}, "mean bond length": {"bar": "missed, with an error in a change of 2.7% among films, against a bar of 2% and 22% for predicting no change", "least_change_taken_as_resolved": "4%"}, "mean coordination number": {"bar": "missed, with an error in a change of 13% (15% among films), against a bar of 10% and 69% for predicting no change", "least_change_taken_as_resolved": "17%"}}, "failed": {"refractive index": "an error in a change of 76%, against a bar of 3.5% and 18% for predicting no change"}}, "atoms_in_the_cell": {"H": 46, "O": 12, "Si": 74}, "density_g_per_cm3": 1.844, "youngs_modulus_gpa": 46.238, "mean_coordination": 3.709, "mean_bond_length_angstrom": 2.222, "formation_energy_ev_per_atom": -0.25, "pressure_gpa": 1.433, "bulk_modulus_gpa": 32.43, "shear_modulus_gpa": 18.314, "hse06_gap_between_levels_at_gamma_ev": 1.13, "failures": ["It gave no response to a field. Its ε∞ was very uneven or far too large, as a level in the gap can make it, and is left out."], "structure_from_the_learned_potential": {"cubic_cell_side_angstrom": 12.778, "positions_angstrom": {"H": [[7.99, 11.179, 1.841], [4.302, 9.995, 11.419], [11.84, 0.793, 9.548], [6.951, 2.723, 8.022], [7.935, 3.929, 1.797], [7.266, 1.226, 4.566], [5.47, 4.358, 2.012], [8.071, 0.66, 8.491], [1.409, 3.374, 12.152], [2.136, 4.023, 3.171], [9.719, 2.407, 2.303], [11.771, 3.059, 8.859], [9.812, 12.669, 1.275], [1.127, 5.54, 8.948], [8.952, 3.097, 10.69], [1.813, 12.575, 5.689], [3.822, 0.661, 5.858], [8.693, 0.284, 12.158], [11.92, 4.203, 0.29], [11.287, 0.566, 3.027], [6.168, 3.926, 11.695], [1.974, 0.053, 9.145], [4.674, 0.267, 0.657], [8.499, 2.216, 0.25], [7.053, 5.612, 0.545], [9.772, 2.484, 4.553], [7.051, 11.591, 12.566], [5.409, 0.177, 4.131], [0.321, 10.96, 8.923], [9.949, 4.629, 3.265], [3.588, 12.092, 10.574], [5.535, 11.571, 9.733], [8.277, 11.89, 6.318], [9.382, 12.111, 3.572], [5.67, 4.035, 9.379], [9.613, 10.142, 6.812], [7.484, 3.5, 3.839], [3.455, 5.044, 0.452], [4.571, 12.24, 7.936], [2.985, 5.573, 10.712], [0.808, 5.528, 0.192], [11.349, 2.23, 11.415], [3.546, 2.613, 11.229], [3.499, 4.756, 8.408], [1.054, 12.368, 3.179], [7.055, 11.751, 4.387]], "O": [[1.863, 0.862, 11.869], [10.591, 1.602, 6.771], [0.397, 1.98, 3.129], [1.405, 2.424, 9.823], [2.531, 1.077, 1.801], [12.111, 3.171, 5.243], [12.458, 0.579, 5.313], [2.819, 1.955, 7.724], [0.263, 1.169, 7.727], [0.11, 0.369, 0.986], [11.335, 11.898, 7.345], [1.815, 2.188, 5.311]], "Si": [[3.202, 1.977, 6.145], [9.916, 6.779, 0.964], [2.093, 2.379, 11.312], [5.719, 5.128, 6.341], [3.747, 6.547, 0.556], [0.641, 9.596, 8.418], [10.119, 10.923, 7.966], [3.203, 10.668, 10.669], [4.235, 6.35, 10.991], [10.551, 2.91, 5.738], [9.068, 3.177, 1.224], [8.028, 6.059, 10.473], [0.504, 12.762, 12.202], [5.862, 9.7, 6.477], [0.18, 8.464, 12.037], [0.096, 6.718, 6.281], [4.112, 11.019, 7.222], [2.979, 9.566, 8.655], [7.375, 10.314, 11.871], [5.382, 9.908, 3.027], [12.711, 9.098, 6.216], [7.593, 10.896, 5.46], [11.59, 10.221, 2.392], [11.512, 0.817, 10.977], [11.028, 4.337, 8.887], [9.696, 10.086, 11.667], [6.898, 2.63, 4.881], [10.199, 9.117, 9.559], [12.562, 6.061, 8.552], [4.375, 8.905, 1.173], [3.196, 4.703, 3.971], [10.006, 6.122, 3.23], [9.588, 6.808, 6.738], [9.587, 12.384, 11.19], [1.667, 9.776, 4.85], [6.003, 4.868, 10.556], [4.698, 3.393, 5.174], [12.291, 8.068, 9.772], [6.456, 8.733, 8.497], [7.424, 3.629, 6.941], [1.602, 1.361, 8.608], [7.612, 9.822, 2.321], [7.791, 6.762, 12.724], [10.516, 4.658, 0.112], [11.98, 6.989, 4.104], [4.42, 11.961, 3.658], [6.231, 6.389, 4.407], [3.907, 5.91, 7.56], [1.397, 6.848, 0.538], [0.325, 1.986, 4.748], [8.79, 9.272, 4.279], [1.143, 7.502, 2.763], [1.084, 9.848, 2.622], [1.294, 10.542, 11.971], [8.521, 12.159, 9.109], [5.102, 8.367, 4.704], [9.589, 4.521, 7.067], [11.118, 9.173, 4.43], [6.749, 10.72, 9.692], [3.62, 12.609, 1.609], [11.833, 0.558, 6.83], [2.837, 7.845, 4.464], [2.678, 10.525, 1.037], [6.631, 8.696, 0.491], [2.351, 6.047, 5.797], [4.869, 5.611, 2.569], [10.441, 12.255, 2.544], [8.449, 7.036, 4.718], [9.667, 4.41, 10.735], [4.367, 7.706, 9.04], [10.977, 8.889, 0.498], [8.523, 7.609, 8.73], [1.015, 0.746, 2.277], [2.884, 11.616, 5.388]]}}, "structure_relaxed_by_dft": {"cubic_cell_side_angstrom": 12.778, "positions_angstrom": {"H": [[7.923, 11.247, 1.915], [4.29, 9.914, 11.339], [11.9, 0.815, 9.529], [6.947, 2.704, 8.05], [7.944, 3.92, 1.755], [7.253, 1.215, 4.579], [5.381, 4.141, 2.001], [8.106, 0.638, 8.424], [1.438, 3.313, 12.114], [2.063, 3.962, 3.191], [9.78, 2.466, 2.36], [11.758, 3.029, 8.895], [9.788, 12.629, 1.257], [1.11, 5.497, 9.011], [8.886, 3.088, 10.717], [1.806, 12.555, 5.701], [3.856, 0.671, 5.809], [8.734, 0.333, 12.122], [11.933, 4.28, 0.255], [11.275, 0.605, 2.974], [6.132, 3.966, 11.727], [2.077, 12.773, 9.01], [4.64, 0.335, 0.639], [8.605, 2.162, 0.28], [6.979, 5.667, 0.574], [9.767, 2.47, 4.582], [7.078, 11.648, 12.513], [5.413, 0.12, 4.184], [0.281, 10.953, 8.987], [9.939, 4.601, 3.25], [3.605, 12.067, 10.565], [5.553, 11.588, 9.713], [8.196, 11.83, 6.374], [9.392, 12.131, 3.597], [5.628, 4.098, 9.386], [9.622, 10.089, 6.787], [7.555, 3.5, 3.856], [4.361, 6.105, 1.424], [4.638, 12.202, 7.867], [2.93, 5.541, 10.695], [0.977, 5.423, 0.072], [11.434, 2.257, 11.414], [3.589, 2.564, 11.196], [3.489, 4.727, 8.434], [1.045, 12.375, 3.183], [7.032, 11.708, 4.375]], "O": [[1.917, 0.798, 11.857], [10.595, 1.599, 6.798], [0.333, 1.984, 3.097], [1.44, 2.336, 9.792], [2.521, 1.147, 1.844], [12.112, 3.17, 5.258], [12.42, 0.57, 5.28], [2.808, 2.0, 7.643], [0.281, 1.121, 7.694], [0.142, 0.35, 0.952], [11.327, 11.87, 7.311], [1.813, 2.146, 5.23]], "Si": [[3.202, 1.965, 6.069], [9.875, 6.795, 0.968], [2.134, 2.314, 11.277], [5.713, 5.122, 6.417], [3.643, 7.08, 0.353], [0.594, 9.604, 8.422], [10.124, 10.884, 7.932], [3.198, 10.644, 10.623], [4.164, 6.356, 10.938], [10.546, 2.911, 5.766], [9.117, 3.173, 1.239], [8.011, 6.077, 10.483], [0.535, 12.725, 12.172], [5.839, 9.622, 6.444], [0.133, 8.44, 12.031], [12.716, 6.691, 6.312], [4.119, 10.995, 7.165], [2.939, 9.577, 8.594], [7.416, 10.37, 11.82], [5.345, 9.868, 3.092], [12.66, 9.071, 6.233], [7.572, 10.85, 5.45], [11.594, 10.23, 2.387], [11.561, 0.845, 10.955], [10.998, 4.3, 8.909], [9.73, 10.128, 11.65], [6.934, 2.633, 4.888], [10.191, 9.12, 9.557], [12.545, 6.012, 8.585], [4.431, 9.109, 1.089], [3.029, 4.657, 4.08], [9.998, 6.091, 3.215], [9.661, 6.823, 6.747], [9.621, 12.424, 11.157], [1.639, 9.719, 4.856], [5.982, 4.907, 10.58], [4.727, 3.419, 5.187], [12.268, 8.037, 9.767], [6.436, 8.708, 8.491], [7.435, 3.614, 6.977], [1.642, 1.317, 8.542], [7.569, 9.866, 2.345], [7.75, 6.786, 12.73], [10.511, 4.686, 0.098], [11.969, 6.96, 4.071], [4.402, 11.954, 3.65], [6.266, 6.338, 4.471], [3.864, 5.886, 7.573], [1.342, 6.795, 0.509], [0.294, 1.976, 4.721], [8.782, 9.251, 4.259], [1.127, 7.464, 2.726], [1.086, 9.815, 2.608], [1.291, 10.502, 11.937], [8.546, 12.148, 9.071], [5.03, 8.27, 4.697], [9.584, 4.533, 7.081], [11.111, 9.145, 4.407], [6.753, 10.718, 9.649], [3.601, 12.678, 1.607], [11.826, 0.54, 6.812], [2.781, 7.756, 4.466], [2.636, 10.615, 1.024], [6.68, 8.782, 0.454], [2.239, 6.021, 5.871], [4.883, 5.246, 2.869], [10.432, 12.267, 2.541], [8.479, 7.013, 4.728], [9.619, 4.393, 10.743], [4.312, 7.715, 8.999], [10.944, 8.901, 0.511], [8.512, 7.601, 8.721], [0.997, 0.752, 2.271], [2.849, 11.57, 5.355]]}}, "run_times": ["melt and quenches on learned NEPs in LAMMPS, and an anneal on PET-MAD-S 1.6, 6 runs (130 to 132 atoms): 7,752 to 8,221 s each on 4 vCPUs (AMD EPYC).", "r²SCAN+rVV10 relaxation in VASP, 6 runs (130 to 132 atoms): 588 to 2,159 s each on 16 vCPUs (AMD EPYC, Intel Xeon).", "r²SCAN response to a field in VASP, 4 runs (131 to 132 atoms): 1,903 to 2,511 s each on 16 vCPUs (AMD EPYC, Intel Xeon).", "r²SCAN+rVV10 force constants in VASP, 4 runs (131 to 132 atoms): 1,107 to 1,960 s each on 16 vCPUs (AMD EPYC, Intel Xeon).", "r²SCAN+rVV10 elastic constants in VASP, 6 runs (130 to 132 atoms): 1,657 to 2,328 s each on 16 vCPUs (AMD EPYC, Intel Xeon).", "HSE06 levels in VASP, 4 runs (131 to 132 atoms): 111 to 185 s each on 16 vCPUs (AMD EPYC, Intel Xeon).", "r²SCAN optical spectrum in VASP, 4 runs (131 to 132 atoms): 762 to 970 s each on 16 vCPUs (AMD EPYC, Intel Xeon).", "r²SCAN response to a field in VASP (again, by damped steps, as the Born charges had missed their sum rule), 2 runs (131 to 132 atoms): 11,233 to 11,572 s each on 16 vCPUs (AMD EPYC)."]}